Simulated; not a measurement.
{"material": "Sb(0001) on NaF(001) (rock salt structure)", "family": "metal films on oxides and halides", "design": {"metal": "Sb(0001)", "substrate": "NaF(001)"}, "interface": "Sb(0001) on NaF(001) (rock salt structure)", "metal_structure": "α-arsenic", "model": "A clean film on a clean face, at 0 K. It is strained to a common cell with at least six of its atoms to a layer, and never to a smaller one or a multiple of that, even where the two lattices match, so it usually meets the face at many different sites. The work of adhesion is the work to part them, or twice the metal's surface energy if that is less. The contact angle follows from it by the Young–Dupré equation.", "method": "r²SCAN+rVV10 with PAW, in the DFT code. The learned potential PET-MAD searched for the face's reconstruction and the film's placing, and DFT relaxed the lowest that it found, with the ceramic's lower half held and the film's outer layers rigid. There is no dipole correction. Each material's crystal, the ceramic's surface energy and the metal's were calculated once beforehand, and aren't among this design's timed runs. The crystals are from the DFT code, and a surface energy whose method isn't given above is from the DFT code.", "check_against_measurements": {"summary": "The work of adhesion was compared with published wetting, mostly read at second hand (Harding 1970, Ogino 1973, Li 1992, Gladkikh 2015, and others). Nearly all is of liquid drops, whose works were divided by 0.78, the median ratio of the liquids' measured tensions to the calculated surface energies. On 46 pairs, changes were 0.73 J/m² off, against 0.84 for predicting none, but changes of substrate alone were no better than predicting none, and Fe, Co and Ni on silica came out about 1 J/m² too low. So the least change is supported only for a change of metal. A single contact angle, fitted to all pairs, does better, at 0.60. Pairs that reacted in the laboratory were left out, though some are allowed here, such as Ti on MgO. The angle was not scored, and the height and the barrier are unchecked. Three pairs that were found later, on Y₂O₃ and BaTiO₃, were missed by 0.4 to 0.6 J/m², and leave those figures nearly as they are. Only 16 of the listed crystals were compared, so the rest are unchecked, as are films of Sb, Bi and compounds.", "properties": {"work of adhesion": {"bar": "missed, with an error in a change of 0.73 J/m² where at most 0.45 was allowed, and 73% of signs right where 80% were needed", "least_change_taken_as_resolved": "0.8 J/m²"}}, "failed": {"a work of adhesion's change between two substrates": "an error in a change of 0.68 J/m², against a bar of 0.45 and 0.60 for predicting no change"}}, "work_of_adhesion_J_per_m2": 0.19, "work_to_part_J_per_m2": 0.19, "work_to_part_before_sides_relax_J_per_m2": 0.19, "work_to_part_by_PET_MAD_J_per_m2": 0.13, "given_back_as_sides_relax_J_per_m2": {"film": 0.0, "ceramic": 0.0}, "contact_angle_degrees": 111, "metal_surface_energy_J_per_m2": 0.3, "ceramic_surface_energy_mean_of_both_faces_J_per_m2": 0.44, "first_layer_above_highest_ceramic_atom_angstrom": 3.26, "first_layer_to_nearest_ceramic_atom": {"Sb–F": {"least_angstrom": 3.42, "mean_angstrom": 3.54, "film_atoms": 7, "film_atoms_near_the_least": 7, "near_means_within_angstrom": 0.35}, "Sb–Na": {"least_angstrom": 3.42, "mean_angstrom": 3.55, "film_atoms": 7, "film_atoms_near_the_least": 7, "near_means_within_angstrom": 0.35}}, "in_the_top_angstrom_of_a_cell_of_the_bare_face": "1 F and 1 Na", "area_angstrom2": 114.9, "film_principal_strains": [0.0561, -0.0418], "angle_as_laid_between_film_shortest_in_plane_bond_and_face_shortest_repeat_degrees": 12.5, "k_mesh": [6, 1, 1], "electron_barrier_with_HSE06_edges_eV": 4.47, "ceramic_HSE06_gap_on_its_mesh_eV": 8.72, "barrier_range_over_the_middle_atoms_eV": 0.04, "barrier_definition": "The bulk's HSE06 conduction edge, lined up on the electrostatic potential at the slab's middle atoms, less the slab's r²SCAN+rVV10 Fermi level. The range is the span of those atoms' line-ups. That span is between single sites of a thin, relaxed slab, and isn't the mean's error. In 173 test designs the innermost atoms alone moved the mean by at most about 0.25 eV.", "crystals": ["Sb is indexed in R-3m, with a = 4.328 Å, c = 11.344 Å, as DFT relaxed it. It started from the Crystallography Open Database's entry 9009655, which PET-MAD relaxed first."], "structure_relaxed_by_PET_MAD": {"cell_angstrom": [[3.232, 3.232, 0.0], [-19.392, 16.16, 0.0], [0.0, 0.0, 30.725]], "elements": ["F", "F", "F", "F", "F", "F", "F", "F", "F", "F", "F", "Na", "Na", "Na", "Na", "Na", "Na", "Na", "Na", "Na", "Na", "Na", "F", "F", "F", "F", "F", "F", "F", "F", "F", "F", "F", "Na", "Na", "Na", "Na", "Na", "Na", "Na", "Na", "Na", "Na", "Na", "F", "F", "F", "F", "F", "F", "F", "F", "F", "F", "F", "Na", "Na", "Na", "Na", "Na", "Na", "Na", "Na", "Na", "Na", "Na", "F", "F", "F", "F", "F", "F", "F", "F", "F", "F", "F", "Na", "Na", "Na", "Na", "Na", "Na", "Na", "Na", "Na", "Na", "Na", "Sb", "Sb", "Sb", "Sb", "Sb", "Sb", "Sb", "Sb", "Sb", "Sb", "Sb", "Sb", "Sb", "Sb", "Sb", "Sb", "Sb", "Sb", "Sb", "Sb", "Sb", "Sb", "Sb", "Sb", "Sb", "Sb", "Sb", "Sb", "Sb", "Sb", "Sb", "Sb", "Sb", "Sb", "Sb", "Sb", "Sb", "Sb", "Sb", "Sb", "Sb", "Sb"], "positions_angstrom": [[-14.542, 17.772, 5.5], [-11.31, 14.54, 5.5], [-14.542, 14.54, 5.5], [-8.078, 11.308, 5.5], [-11.31, 11.308, 5.5], [-4.846, 8.077, 5.5], [-8.078, 8.077, 5.5], [-1.614, 4.845, 5.5], [-4.846, 4.845, 5.5], [-17.774, 17.772, 5.5], [-1.614, 1.613, 5.5], [-16.159, 16.156, 5.533], [-12.927, 12.924, 5.533], [-12.927, 16.156, 5.533], [-9.695, 9.692, 5.533], [-9.695, 12.924, 5.533], [-6.463, 6.46, 5.533], [-6.463, 9.692, 5.533], [-3.231, 3.228, 5.533], [-3.231, 6.46, 5.533], [-16.159, 19.388, 5.533], [0.001, 3.228, 5.533], [-16.16, 16.16, 7.819], [-12.928, 12.928, 7.819], [-12.928, 16.16, 7.819], [-9.696, 9.696, 7.819], [-9.696, 12.928, 7.819], [-6.464, 6.464, 7.819], [-6.464, 9.696, 7.819], [-3.232, 3.232, 7.819], [-3.232, 6.464, 7.819], [0.0, 0.0, 7.819], [0.0, 3.232, 7.819], [-14.544, 17.776, 7.819], [-11.312, 14.544, 7.819], [-14.544, 14.544, 7.819], [-8.08, 11.312, 7.819], [-11.312, 11.312, 7.819], [-4.848, 8.08, 7.819], [-8.08, 8.08, 7.819], [-1.616, 4.848, 7.819], [-4.848, 4.848, 7.819], [1.616, 1.616, 7.819], [-1.616, 1.616, 7.819], [-14.548, 17.782, 10.131], [-11.31, 14.547, 10.127], [-14.541, 14.549, 10.124], [-8.085, 11.312, 10.137], [-11.317, 11.313, 10.136], [-4.848, 8.088, 10.128], [-8.083, 8.086, 10.132], [-1.621, 4.848, 10.133], [-4.845, 4.851, 10.127], [1.61, 1.614, 10.136], [-1.623, 1.613, 10.133], [-16.162, 16.161, 10.128], [-12.93, 12.932, 10.129], [-12.929, 16.167, 10.122], [-9.703, 9.696, 10.135], [-9.7, 12.926, 10.132], [-6.464, 6.47, 10.125], [-6.467, 9.699, 10.132], [-3.237, 3.23, 10.133], [-3.235, 6.47, 10.126], [-0.008, -0.001, 10.136], [-0.009, 3.228, 10.131], [-16.157, 16.163, 12.438], [-12.93, 12.942, 12.442], [-12.923, 16.175, 12.418], [-9.71, 9.694, 12.449], [-9.709, 12.927, 12.445], [-6.456, 6.477, 12.427], [-6.463, 9.702, 12.449], [-3.245, 3.232, 12.453], [-3.233, 6.48, 12.432], [-0.014, -0.007, 12.458], [-0.02, 3.223, 12.435], [-14.548, 17.781, 12.427], [-11.315, 14.556, 12.417], [-14.538, 14.556, 12.417], [-8.094, 11.311, 12.438], [-11.326, 11.314, 12.434], [-4.844, 8.095, 12.425], [-8.082, 8.086, 12.426], [-1.63, 4.849, 12.429], [-4.847, 4.859, 12.417], [1.602, 1.608, 12.433], [-1.636, 1.609, 12.431], [0.972, 4.329, 16.034], [-14.269, 19.559, 16.029], [-4.125, 9.387, 16.033], [0.04, 8.465, 16.034], [-9.189, 14.466, 16.037], [-5.037, 13.556, 16.035], [-10.127, 18.615, 16.03], [3.386, 5.142, 17.513], [-11.857, 20.374, 17.509], [-1.704, 10.21, 17.512], [-0.774, 6.063, 17.516], [-6.778, 15.293, 17.521], [-5.86, 11.136, 17.515], [-10.936, 16.207, 17.515], [1.572, 6.938, 19.934], [2.496, 2.783, 19.934], [-3.506, 12.017, 19.934], [-2.583, 7.861, 19.934], [-8.585, 17.096, 19.934], [-7.662, 12.94, 19.934], [-12.741, 18.019, 19.934], [0.803, 4.476, 21.444], [-14.434, 19.712, 21.444], [-4.276, 9.554, 21.444], [-0.121, 8.631, 21.444], [-9.355, 14.633, 21.444], [-5.199, 13.71, 21.444], [-10.278, 18.788, 21.444], [3.265, 5.245, 23.715], [-11.971, 20.481, 23.715], [-1.814, 10.324, 23.715], [-0.89, 6.168, 23.715], [-6.892, 15.403, 23.715], [-5.969, 11.247, 23.715], [-11.048, 16.326, 23.715], [1.572, 6.938, 25.225], [2.496, 2.783, 25.225], [-3.506, 12.017, 25.225], [-2.583, 7.861, 25.225], [-8.585, 17.096, 25.225], [-7.662, 12.94, 25.225], [-12.741, 18.019, 25.225]]}, "structure_relaxed_by_DFT": {"cell_angstrom": [[3.232, 3.232, 0.0], [-19.392, 16.16, 0.0], [0.0, 0.0, 30.725]], "elements": ["F", "F", "F", "F", "F", "F", "F", "F", "F", "F", "F", "Na", "Na", "Na", "Na", "Na", "Na", "Na", "Na", "Na", "Na", "Na", "F", "F", "F", "F", "F", "F", "F", "F", "F", "F", "F", "Na", "Na", "Na", "Na", "Na", "Na", "Na", "Na", "Na", "Na", "Na", "F", "F", "F", "F", "F", "F", "F", "F", "F", "F", "F", "Na", "Na", "Na", "Na", "Na", "Na", "Na", "Na", "Na", "Na", "Na", "F", "F", "F", "F", "F", "F", "F", "F", "F", "F", "F", "Na", "Na", "Na", "Na", "Na", "Na", "Na", "Na", "Na", "Na", "Na", "Sb", "Sb", "Sb", "Sb", "Sb", "Sb", "Sb", "Sb", "Sb", "Sb", "Sb", "Sb", "Sb", "Sb", "Sb", "Sb", "Sb", "Sb", "Sb", "Sb", "Sb", "Sb", "Sb", "Sb", "Sb", "Sb", "Sb", "Sb", "Sb", "Sb", "Sb", "Sb", "Sb", "Sb", "Sb", "Sb", "Sb", "Sb", "Sb", "Sb", "Sb", "Sb"], "positions_angstrom": [[-14.542, 17.772, 5.5], [-11.31, 14.54, 5.5], [-14.542, 14.54, 5.5], [-8.078, 11.308, 5.5], [-11.31, 11.308, 5.5], [-4.846, 8.077, 5.5], [-8.078, 8.077, 5.5], [-1.614, 4.845, 5.5], [-4.846, 4.845, 5.5], [-17.774, 17.772, 5.5], [-1.614, 1.613, 5.5], [-16.159, 16.156, 5.533], [-12.927, 12.924, 5.533], [-12.927, 16.156, 5.533], [-9.695, 9.692, 5.533], [-9.695, 12.924, 5.533], [-6.463, 6.46, 5.533], [-6.463, 9.692, 5.533], [-3.231, 3.228, 5.533], [-3.231, 6.46, 5.533], [-16.159, 19.388, 5.533], [0.001, 3.228, 5.533], [-16.16, 16.16, 7.819], [-12.928, 12.928, 7.819], [-12.928, 16.16, 7.819], [-9.696, 9.696, 7.819], [-9.696, 12.928, 7.819], [-6.464, 6.464, 7.819], [-6.464, 9.696, 7.819], [-3.232, 3.232, 7.819], [-3.232, 6.464, 7.819], [0.0, 0.0, 7.819], [0.0, 3.232, 7.819], [-14.544, 17.776, 7.819], [-11.312, 14.544, 7.819], [-14.544, 14.544, 7.819], [-8.08, 11.312, 7.819], [-11.312, 11.312, 7.819], [-4.848, 8.08, 7.819], [-8.08, 8.08, 7.819], [-1.616, 4.848, 7.819], [-4.848, 4.848, 7.819], [1.616, 1.616, 7.819], [-1.616, 1.616, 7.819], [-14.54, 17.782, 10.107], [-11.307, 14.548, 10.109], [-14.536, 14.551, 10.101], [-8.08, 11.311, 10.105], [-11.312, 11.312, 10.106], [-4.841, 8.087, 10.102], [-8.078, 8.083, 10.111], [-1.614, 4.85, 10.11], [-4.84, 4.853, 10.105], [1.617, 1.616, 10.109], [-1.616, 1.615, 10.103], [-16.154, 16.165, 10.107], [-12.923, 12.932, 10.11], [-12.921, 16.167, 10.102], [-9.696, 9.695, 10.107], [-9.696, 12.928, 10.107], [-6.457, 6.471, 10.102], [-6.461, 9.698, 10.111], [-3.23, 3.234, 10.11], [-3.226, 6.47, 10.106], [0.001, 0.0, 10.11], [-0.001, 3.232, 10.106], [-16.14, 16.167, 12.397], [-12.922, 12.942, 12.406], [-12.909, 16.183, 12.381], [-9.703, 9.69, 12.398], [-9.699, 12.923, 12.398], [-6.44, 6.48, 12.382], [-6.455, 9.698, 12.409], [-3.23, 3.235, 12.405], [-3.22, 6.487, 12.395], [-0.002, -0.002, 12.407], [-0.007, 3.225, 12.393], [-14.535, 17.786, 12.386], [-11.302, 14.552, 12.391], [-14.528, 14.558, 12.373], [-8.082, 11.312, 12.377], [-11.31, 11.312, 12.381], [-4.835, 8.093, 12.376], [-8.076, 8.086, 12.394], [-1.61, 4.851, 12.392], [-4.834, 4.86, 12.381], [1.615, 1.618, 12.389], [-1.617, 1.615, 12.373], [0.943, 4.304, 15.684], [-14.298, 19.545, 15.665], [-4.144, 9.38, 15.665], [0.016, 8.447, 15.672], [-9.218, 14.457, 15.679], [-5.059, 13.541, 15.676], [-10.143, 18.603, 15.669], [3.361, 5.118, 17.181], [-11.882, 20.35, 17.164], [-1.725, 10.191, 17.167], [-0.796, 6.041, 17.181], [-6.796, 15.276, 17.181], [-5.877, 11.118, 17.175], [-10.957, 16.195, 17.178], [1.557, 6.921, 19.498], [2.48, 2.765, 19.498], [-3.522, 11.999, 19.498], [-2.598, 7.844, 19.498], [-8.6, 17.078, 19.498], [-7.677, 12.923, 19.498], [-12.756, 18.002, 19.498], [0.788, 4.458, 21.008], [-14.449, 19.694, 21.008], [-4.291, 9.537, 21.008], [-0.136, 8.614, 21.008], [-9.37, 14.616, 21.008], [-5.215, 13.692, 21.008], [-10.293, 18.771, 21.008], [3.25, 5.228, 23.279], [-11.986, 20.464, 23.279], [-1.829, 10.306, 23.279], [-0.905, 6.151, 23.279], [-6.908, 15.385, 23.279], [-5.984, 11.23, 23.279], [-11.063, 16.309, 23.279], [1.557, 6.921, 24.789], [2.48, 2.765, 24.789], [-3.522, 11.999, 24.789], [-2.598, 7.844, 24.789], [-8.6, 17.078, 24.789], [-7.677, 12.923, 24.789], [-12.756, 18.002, 24.789]]}, "run_times": ["search of a film's placings with PET-MAD (130 atoms): 62 s on 16 vCPUs (AMD EPYC).", "r²SCAN+rVV10 relaxation of a slab, 5 runs (42 to 130 atoms): 66 to 397 s each on 16 vCPUs (AMD EPYC, Intel Xeon).", "r²SCAN+rVV10 relaxation of a joined cell (130 atoms): 420 s on 16 vCPUs (AMD EPYC).", "r²SCAN+rVV10 relaxation of a bare slab, 2 runs (88 atoms): 82 to 119 s each on 16 vCPUs (AMD EPYC).", "r²SCAN+rVV10 relaxation of a bare film in the DFT code, 2 runs (42 atoms): 42 to 109 s each on 16 vCPUs (AMD EPYC, Intel Xeon).", "r²SCAN+rVV10 single point of a crystal (2 atoms): 7 s on 16 vCPUs (Intel Xeon).", "HSE06 single point of a crystal (2 atoms): 13 s on 16 vCPUs (Intel Xeon).", "r²SCAN+rVV10 single point of a joined cell (130 atoms): 57 s on 16 vCPUs (AMD EPYC)."]}